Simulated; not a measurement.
{"formula": "BaMgF4", "space_group": "Cmc2_1", "property": "point defect", "of": {"defect": "interstitial Mg"}, "method": {"name": "HSE06 supercell at one k-point, with the atoms held where r²SCAN left them after a search in PBEsol, and corrected for its size", "program": "VASP 6.6.1, with our DFT code for the band gap and the permittivities, and pydefect 0.10.1 for the correction", "known_error": "This sort of defect wasn't checked systematically, but donors' levels deeper than 0.1 eV were 0.3 eV from measured ones on average, and anion vacancies' 0.5 eV."}, "notes": ["Charges from +2 to 0 were calculated, in a supercell of 48 atoms whose images lie 9.5 Å apart. There, at one mean-value k-point, away from Γ, VASP relaxed seven defect structures with PBEsol, and then, with r²SCAN, the best at each charge that the defect held. A relaxation stops, often at its first step in the second functional, once it is predicted to gain under 4 meV more in the first or 8 meV in the second, and that gain is counted. One that runs out of steps may have up to 50 meV left. The size correction (after Kumagai and Oba) uses a static permittivity of 8.0 to 15.4 by axis.", "Only its likeliest places were calculated, so a lower one may have been missed. Only the nearest neighbours are listed, so longer bonds may be left out.", "The remaining notes are on the crystal's structure and ground state.", "The gap of a halide in r²SCAN is typically 25 to 35% too narrow, by our tests."], "caution": "Some of these results are doubtful; see the notes after them.", "values": {"host_band_gap_eV": 9.31, "stable_charges": null, "transition_levels": [{"charges": "+2/0", "above_valence_band_eV": null, "below_conduction_band_eV": null}]}, "structure": {"cell": {"a": 4.124, "b": 14.477, "c": 5.819}, "sites": [["Ba", "4a", 0, 0.148, 0], ["Mg", "4a", 0, 0.4141, 0.0366], ["F", "4a", 0, 0.079, 0.5453], ["F", "4a", 0, 0.3039, 0.2337], ["F", "4a", 0, 0.333, 0.772], ["F", "4a", 0, 0.4753, 0.3462]], "relaxed_in": "r²SCAN", "starting_structure": "a measured one from the Crystallography Open Database"}, "ground_state": {"method": "r²SCAN", "program": "our DFT code", "energy_above_hull_meV_per_atom": 4, "magnetic_order": "none"}, "notes_on_the_results": {"notes": ["VASP then ran HSE06 on three of the defect's structures and on the perfect cell, with the atoms held. Those are the states that were stable in r²SCAN or might become so, and the hybrid hasn't tested any other charge. The valence-band top is the perfect cell's highest level, moved by r²SCAN's step from its k-point to the true top, and the gap of 9.3 eV is HSE06's by our DFT code.", "As the Fermi level rises through the gap, the defect's charge seems to go from +2 to 0. (+2/0) isn't settled: at a charge of +1, the study in r²SCAN, with self-interaction taken out, traps its electron, and the hybrid binds it less than that study does, and by under 0.6 eV if at all, on a structure from that study. Whatever that state's energy, the charges +2 and 0 cross 8.32 eV above the valence-band top and 0.99 eV below the conduction-band bottom. The charge of 0 may not be stable at all, since the state at a charge of +1 may lie lower. No negative state was found to be stable in the gap.", "Counting from the valence-band top, the study from r²SCAN's energies, in the same gap, has (+2/+1) at 7.95 eV; (+1/0) unsettled at 8.89 eV. That study's energy at a charge of +1 isn't plain r²SCAN's, whose self-interaction tends to spread a carrier. The trapped electron's energy is taken from its orbital, as calculated in the same structure without that carrier.", "At a charge of +2, it has 6 F at 1.94 to 2.25 Å. At a charge of 0, it has 4 F at 1.95 to 2.14 Å, and one F atom has moved 1.3 Å away from it.", "With self-interaction taken out, the study in r²SCAN traps an electron 1.37 eV from the conduction-band bottom, at a charge of +1. Methods can differ by half an eV or more on such a carrier, even on one structure.", "No run was made at a negative charge, since the search stops where PBEsol shows no level of the defect's own for more electrons, so such a state isn't ruled out.", "These further numbers aren't settled. A state at a charge of +1 isn't counted, since a carrier is bound less than in r²SCAN with its self-interaction taken out. If it is counted, then by HSE06's own states, at +2, +1 and 0, the metastable (+2/+1) lies 0.50 eV below the conduction-band bottom.", "HSE06 often makes so wide a gap too narrow, by a few tenths of an eV or, in the widest, by over 2 eV, so levels may lie further from one edge or both than is given, and one just inside the true gap may be missed."]}, "run_times": {"this_property": ["Our DFT code, r²SCAN single point (12 atoms, 48 k-points): 9 s on 4 vCPUs (AMD EPYC).", "Our DFT code, HSE06 single point with band energies (12 atoms, 36 k-points, bands at 3 k-points): 46 s on 16 vCPUs (AMD EPYC).", "Our DFT code, r²SCAN single point with band energies (12 atoms, 135 k-points, bands at 4 k-points): 18 s on 4 vCPUs (AMD EPYC).", "Our DFT code, r²SCAN DFPT Γ-point phonons, permittivity and Born charges with their ground state (12 atoms, 48 k-points, further k-points of its own for the field's response): 18 s on 16 vCPUs (AMD EPYC).", "pydefect, finite-size charge corrections, 19 runs: 2 to 4 s each on 4 vCPUs, summing to 52 s.", "Its runs, timed or not, include those on the perfect crystal, and the semilocal search for the defect's structures."]}}